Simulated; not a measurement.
{"formula": "Tl4TmBi3S8", "space_group": "R-3m", "property": "relaxed structure and formation energy", "method": {"name": "r²SCAN+rVV10", "program": "Our DFT code, and our DFT code for spin–orbit coupling"}, "notes": ["A learned potential took the relaxation's first steps, and DFT finished it. No distortion of lower symmetry was looked for, except any that an order of spins or orbitals brings, so the crystal may be unstable against one.", "The values with spin–orbit coupling rest on a further run, with no atom moved. All the others leave it out. In our tests on four compounds of Pb, formation energies lay 0.12 eV per atom below measured enthalpies on average without the coupling, and 0.03 below with it.", "The hull is built from a list of measured and predicted phases of these elements, in the same method. Most of those were relaxed by a learned potential and then loosely by DFT, which in a few left the potential's cell as it was.", "A label such as Tl1 counts that element's sites, in the structure's order.", "Our list of phases has no other structure of this formula, so none was compared.", "Tm is calculated as trivalent, with its 4f electrons held in the core, so their moment and levels are left out. Its PAW file is pslibrary's, regenerated with an added f projector that was set by agreement with VASP.", "Its two gaps alone don't show whether spin–orbit coupling has inverted the bands.", "Without spin–orbit coupling, the gap in r²SCAN+rVV10 of a compound of Pb, Bi or Po can be far wider than the real one, as it is in PbTe and Bi₂Te₃.", "With spin–orbit coupling a gap in r²SCAN+rVV10 is usually too narrow, unless the bands are inverted, so it needn't be nearer the real one than the gap without."], "caution": "Some of these results are doubtful; see the notes after them.", "structure": {"cell": {"a": 8.116, "c": 22.143}, "sites": [["Tl", "3a", 0, 0, 0], ["Tl", "9e", 0.5, 0, 0], ["Tm", "3b", 0, 0, 0.5], ["Bi", "9d", 0.5, 0, 0.5], ["S", "6c", 0, 0, 0.2381], ["S", "18h", 0.161, 0.839, 0.5685]], "relaxed_in": "r²SCAN+rVV10", "before_relaxation": {"source": "a calculated one from the Alexandria database", "space_group": "R-3m", "cell": {"a": 8.222, "c": 22.362}, "sites": [["Tl", "3a", 0, 0, 0], ["Tl", "9e", 0.5, 0, 0], ["Tm", "3b", 0, 0, 0.5], ["Bi", "9d", 0.5, 0, 0.5], ["S", "6c", 0, 0, 0.2373], ["S", "18h", 0.161, 0.839, 0.5678]]}}, "values": {"formation_energy_eV_per_atom": -0.81, "energy_above_hull_meV_per_atom": 1, "band_gap_eV": 0.82, "density_g_per_cm3": 7.37, "volume_Å3_per_atom": 26.32, "magnetic_order_without_4f_moments": "none", "formation_energy_with_spin_orbit_eV_per_atom": -0.709, "band_gap_with_spin_orbit_eV": 0.43, "dimensions_of_bonding": 3, "is_polar": false, "nearest_neighbours_Å": {"Tm–S": 2.73, "Bi–S": 2.83, "Tl–S": 3.15}, "neighbours": {"Tl1": "6 S at 3.25 Å [TlS₆ octahedron, angles 80 to 100°]", "Tl2": "6 S (2 at 3.15 and 4 at 3.17 Å) [TlS₆ octahedron, angles 76 to 104°]", "Tm": "6 S at 2.73 Å [TmS₆ octahedron]", "Bi": "6 S at 2.83 Å [BiS₆ octahedron, angles 84 to 96°]", "S1": "3 Bi at 2.83 Å and 3 Tl at 3.15 Å", "S2": "1 Tm at 2.73 Å, 2 Bi at 2.83 Å and 3 Tl (2 at 3.17 and 1 at 3.25 Å)"}, "lowest_mixture_of_other_formulas": [{"formula": "TlBiS2", "space_group": "R-3m", "share_of_atoms": 0.75, "formation_energy_eV_per_atom": -0.502, "structure_is_from": "the Materials Project"}, {"formula": "TlTmS2", "space_group": "R-3m", "share_of_atoms": 0.25, "formation_energy_eV_per_atom": -1.737, "structure_is_from": "the Materials Project"}], "energy_above_that_mixture_meV_per_atom": 1}, "notes_on_the_results": {"notes": ["Through its 6 S, Tl1 shares edges with 6 Tl and 6 Bi, and corners with 6 Tm. Through its 6 S, Tl2 shares edges with 6 Tl, 2 Tm and 4 Bi, and corners with 6 Bi. Through its 6 S, Tm shares edges with 6 Tl and 6 Bi, and corners with 6 Tl. Through its 6 S, Bi shares edges with 6 Tl, 2 Tm and 4 Bi, and corners with 6 Tl.", "The formation energy is relative to hcp Tl, hcp Tm (with weak ferromagnetic 5d moments in r²SCAN+rVV10; another order or stacking of that metal may lie slightly lower), rhombohedral Bi and orthorhombic S₈.", "Formation energies here have false steps from one lanthanide to the next. The energy above the hull mostly cancels these steps. These calculations overstate the lanthanides' contraction. In our r²SCAN tests against measured cells, insulators' volumes were typically 2% too large with Pr or Nd and 1 to 2% too small with Dy to Tm, against 0.5% too large with Y, La or Lu. Tm's empty 4f level may really lie below the conduction band, and narrow the gap.", "No moments survive from a start with parallel spins.", "Whether the band gap is direct is left open, since the calculated cell is nearly 4 copies of a smaller one, whose bands it folds together.", "The earlier builds can't add it with PAW files that hold 4f electrons in the core. The two runs' gaps are 0.43 eV with the coupling and 0.82 eV without it."], "on_the_method": {"known_error": "On compounds with a large volume per atom in our tests, it missed measured formation enthalpies by 0.06 eV per atom and volumes by 1.7% on average. Its competing phases and elements may have used any of our builds. Put on one zero, their energies agreed within 0.13 meV per atom in nine of ten, but about one magnetic run in fifty ended in another state."}}, "run_times": {"relaxation_and_ground_state": ["The learned potential PET-OMat, first guess at the structure, which DFT may not use (16 atoms): 13 s on 4 vCPUs (AMD EPYC).", "Our DFT code, r²SCAN+rVV10 single point (16 atoms, 25 k-points, spin-polarised): 24 s on 4 vCPUs (Intel Xeon).", "Our DFT code, r²SCAN+rVV10 single point (16 atoms, 128 k-points): 11 s on 16 vCPUs (Intel Xeon).", "Our DFT code, r²SCAN+rVV10 relaxation, 2 runs (16 atoms): 7 s (100 k-points, 2 steps) and 13 s (4×4×4 k-mesh, 5 steps) on 16 vCPUs (Intel Xeon).", "Our DFT code, r²SCAN+rVV10 single point with band energies (16 atoms, 4×4×4 k-mesh, bands at 50 k-points): 16 s on 16 vCPUs (Intel Xeon).", "Our DFT code, r²SCAN+rVV10 single point with band energies (16 atoms, 4×4×4 k-mesh, bands at 3 k-points): 20 s on 4 vCPUs (Intel Xeon).", "Our DFT code, r²SCAN+rVV10 single point with band energies (16 atoms, 3×3×3 k-mesh, bands at 7 k-points): 35 s on 4 vCPUs (Intel Xeon).", "Our DFT code, r²SCAN+rVV10+SOC single point with band energies (16 atoms, 3×3×3 k-mesh, bands at 7 k-points, with a search for the band edges over many further k-points): 3.7 min on 4 vCPUs (Intel Xeon).", "Together these used 33 vCPU-minutes."]}}